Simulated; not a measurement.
{"series": "Capture at the (+2/+1) level of Al_Zr in Hf₀.₅Zr₀.₅O₂ in hafnia's polar orthorhombic form, with Hf and Zr in alternate (001) planes, alone and with a neighbouring defect", "what_changes": "the neighbour", "about": "These values are gathered from the members' own records, and the series may have further members that aren't given here. A pair of members is compared in the methods that have both. The methods disagree on it if two put it in opposite orders, each by more than any stated margin, and it's otherwise too close to tell if one is within that margin. Signs are counted likewise. A percentage is null where the mean size is within the margin. Agreement between methods doesn't show that they're right.", "quantities": [{"quantity": "the level above the valence band, in eV", "methods_and_checks": ["DFT, in supercells of 120 to 224 sites, with the screened hybrid HSE06, r²SCAN with 1/ε∞ of exact exchange (DD-r²SCAN), the middle-range hybrid HISS and plain r²SCAN. Each has its own band edges and its own curves, along the line between the two charges' minima. A small v is a vacancy. HSE06's levels passed their lab check, missing 55 measured ones, mostly in Si, Ge and GaN, by 0.13 eV on average (10% of the gap), while HISS's and r²SCAN's failed it. HSE06's differences within a host missed by 0.14 eV, nearly their own mean size, its only three in oxides were about 0.4 eV too shallow, and no gate oxide or silicon nitride was checked."], "members": [{"member": "Al_Zr–Si_Hf", "note": "Its own record has further notes. The search for starts, in HSE06 or r²SCAN, met a state well under its own lowest Al_Zr–Si_Hf(+2), at this charge or another, in which the host had rearranged further or another defect had formed. That state wasn't taken as a start. The search for starts, in HSE06 or r²SCAN, met a state well under its own lowest Al_Zr–Si_Hf(+1), at this charge or another, in which the host had rearranged further or another defect had formed. That state wasn't taken as a start.", "HSE06": 0.79, "DD-r²SCAN": 1.23, "HISS": 1.36, "r²SCAN": 0.09}, {"member": "Al_Zr–Ti_Hf", "note": "Its own record has further notes. It's outside the gap in r²SCAN. The search for starts, in HSE06 or r²SCAN, met a state well under its own lowest Al_Zr–Ti_Hf(+2), at this charge or another, in which the host had rearranged further or another defect had formed. That state wasn't taken as a start. The search for starts, in HSE06 or r²SCAN, met a state well under its own lowest Al_Zr–Ti_Hf(+1), at this charge or another, in which the host had rearranged further or another defect had formed. That state wasn't taken as a start.", "HSE06": 0.44, "HISS": 0.96, "r²SCAN": -0.16}, {"member": "Al_Zr–Ta_Hf", "note": "Its own record has further notes. It's outside the gap in r²SCAN. The search for starts, in HSE06 or r²SCAN, met a state well under its own lowest Al_Zr–Ta_Hf(+2), at this charge or another, in which the host had rearranged further or another defect had formed. That state wasn't taken as a start. The search for starts, in HSE06 or r²SCAN, met a state well under its own lowest Al_Zr–Ta_Hf(+1), at this charge or another, in which the host had rearranged further or another defect had formed. That state wasn't taken as a start.", "HSE06": 0.43, "DD-r²SCAN": 0.83, "HISS": 0.93, "r²SCAN": -0.2}, {"member": "Al_Zr–W_Hf", "HSE06": 0.75, "DD-r²SCAN": 1.17, "HISS": 1.31}]}, {"quantity": "the mean of the two charges' relaxation energies, in eV"}, {"quantity": "the classical barrier to capturing an electron, in eV, where the level is in the gap and the curves give one under 2.5", "methods_and_checks": ["DFT, in supercells of 120 to 224 sites, with the screened hybrid HSE06, r²SCAN with 1/ε∞ of exact exchange (DD-r²SCAN), the middle-range hybrid HISS and plain r²SCAN. Each has its own band edges and its own curves, along the line between the two charges' minima. A small v is a vacancy. These missed their lab check: half of 16 in HSE06 were 0.12 to 2.3 eV where the measured activation energy is under 0.09, so a high one doesn't show that the real capture is slow."], "members": [{"member": "Al_Zr–Si_Hf", "note": "Its own record has further notes. HSE06's rests on an extended curve."}, {"member": "Al_Zr–Ti_Hf", "note": "Its own record has further notes. HSE06's is over 2.5."}, {"member": "Al_Zr–Ta_Hf", "note": "Its own record has further notes. HSE06's is over 2.5."}, {"member": "Al_Zr–W_Hf"}]}, {"quantity": "the classical barrier to capturing a hole, in eV, where the level is in the gap and the curves give one under 2.5", "methods_and_checks": ["DFT, in supercells of 120 to 224 sites, with the screened hybrid HSE06, r²SCAN with 1/ε∞ of exact exchange (DD-r²SCAN), the middle-range hybrid HISS and plain r²SCAN. Each has its own band edges and its own curves, along the line between the two charges' minima. A small v is a vacancy. These missed their lab check: half of 16 in HSE06 were 0.12 to 2.3 eV where the measured activation energy is under 0.09, so a high one doesn't show that the real capture is slow."], "members": [{"member": "Al_Zr–Si_Hf", "note": "Its own record has further notes. HSE06's, DD-r²SCAN's and r²SCAN's rest on an extended curve.", "HSE06": 0.07, "DD-r²SCAN": 0.01, "HISS": 0.02}, {"member": "Al_Zr–Ti_Hf", "note": "Its own record has further notes. DD-r²SCAN's rests on an extended curve.", "DD-r²SCAN": 0.02, "HISS": 0.03}, {"member": "Al_Zr–Ta_Hf", "note": "Its own record has further notes. DD-r²SCAN's rests on an extended curve.", "DD-r²SCAN": 0.03, "HISS": 0.04}, {"member": "Al_Zr–W_Hf", "note": "HSE06's, DD-r²SCAN's and r²SCAN's rest on an extended curve.", "HSE06": 0.07, "DD-r²SCAN": 0.02, "HISS": 0.02}]}]}